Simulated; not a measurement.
{"material": "amorphous Si₂N₂O", "defect": "Br in place of O", "method": "These results are calculated by density functional theory, in the hybrid HSE06 unless a key names another functional. The film is modelled by 6 periodic cells, with no surface, which were chosen from 32 for a low energy, a wide gap and few dangling bonds. First the learned potential PET-MAD-S 1.6 quenched 1 from the melt at about 60 K/ps, with springs to keep hot anions from pairing; learned NEP potentials quenched 5 from the melt at about 4 K/ps and a chosen density, with springs against gas molecules, and the learned PET-MAD-S 1.6 annealed those. r²SCAN then aged each by keeping whichever of over 100 local disturbances lowered it, and r²SCAN+rVV10 relaxed it to zero stress. Plain r²SCAN then relaxed its atoms once more. Each site is a random O atom of a cell. The film only relaxes about the defect, and isn't melted or annealed with it, so an impurity that was there during growth may be bonded otherwise. Our plane-wave PAW DFT code relaxed each charge at fixed volume and spin, first in r²SCAN (500 eV) from distorted starts and from the neighbouring charges' structures, and then in HSE06 (450 eV) from the best of those, at the k-point (¼, ¼, ¼), with Γ too for the band edges. Spin–orbit coupling and zero-point motion are left out. Charged cells have Kumagai and Oba's correction, and vertical levels that of Gake et al., both in our own code, with the film's dielectric constants from perturbation theory in r²SCAN, at Γ in one to three of its cells.", "known_error": "In our tests, mostly on vacancies, H and main-group guests in oxides and nitrides, a site's thermodynamic level in HSE06 moved by 0.05 eV in VASP at the same structures (root mean square), by 0.2 in a cell four times as large, and by 0.2 with 60% more starts, which moved a mean of six sites by 0.1. Most hardly moved, and a few by 1 eV or more. Those starts moved HSE06's vertical levels by 0.4 eV, and formation energies in both HSE06 and r²SCAN by 0.2, apart from two sites in Si₃N₄. Where we compared them, HSE06's gaps of such cells lay from about 1.5 eV under measured ones (SiO₂ and AlN) to about 1 over (Nb₂O₅), so whether a level near an edge is in a real film's gap isn't settled.", "check_against_measurements": "We found no measured level of an identified defect in an amorphous nitride. In HSE06, eleven vertical levels in amorphous oxides were 0.9 eV from measured absorption, photoemission and detrapping energies (root mean square), which misses our bar of 0.6, though an absorption also has the attraction that these leave out. The error in a change was 1.2 eV, against 2.1 for predicting none. HSE06's thermodynamic levels in two silicate glasses failed against redox potentials in melts: under 80% of pairs were in order, and changes were worse than predicting none. A melt compensates each charge and these cells don't, and the errors follow the defect's charge, by about 1 eV for each unit.", "definitions": "A level is the Fermi level at which two relaxed charges are equal in energy, whatever barrier lies between them. A vertical level keeps the atoms of its first charge, and has no attraction between electron and hole. Each method's edges are its own highest filled and lowest empty levels of the same cell with nothing added. They can be tail states, and they and the film's own traps can lie on the miscoordinated atoms that a fast quench leaves. U is the level at which a charge gains an electron less that at which it loses one. It is given only at sites where every carrier is on or beside the defect, so its mean needn't be the difference of the mean levels. A carrier counts as spread if under about half of it lies in a sphere of 15 atoms' volume. So small a cell can't hold a shallow, hydrogen-like state. A state with no unpaired electron is spin-restricted. Each method has its own state of each charge, which is the lowest that it found, except that one with a spread carrier has to be 0.7 eV lower to count, and one with a carrier trapped elsewhere 0.5 eV. Charges that weren't tried can be lower, as the film itself can trap further carriers. A bond is any contact within 0.45 Å of the covalent radii's sum that no third atom bridges at over 80°. Formation energies have the Fermi level at the method's own valence edge, and exchange atoms with solid Br₂ and O₂ molecules. They leave out what the glass itself gained, where undoing the defect shows a gain. An atom's spin or share is that in its Voronoi cell.", "charges_tried": ["+1", "0", "−1"], "site": "6 of 6", "place_angstrom": [1.81, 1.58, 1.53], "bonds_of_the_O_that_was_there_in_r2scan": "Si at 1.56, Si at 1.62 Å", "the_host_cells_atoms_by_number_of_bonds_in_r2scan": {"N": {"3": 44}, "O": {"2": 20, "3": 2}, "Si": {"4": 42, "5": 2}}, "structure_before_relaxing_made_from_the_r2scan_host": {"lattice_angstrom": [[10.602, 0.083, -0.054], [0.084, 11.062, -0.032], [-0.054, -0.032, 10.816]], "positions_angstrom": {"N1": [1.18, 4.73, 6.43], "N2": [1.58, 5.72, 3.87], "N3": [7.95, 3.45, 2.6], "N4": [6.39, 2.63, 0.89], "N5": [0.71, 10.54, 4.69], "N6": [7.68, 6.04, 6.36], "N7": [5.09, 1.87, 3.32], "N8": [0.5, 0.35, 10.41], "N9": [1.75, 10.67, 7.6], "N10": [3.73, 3.99, 5.15], "N11": [10.57, 3.55, 3.62], "N12": [10.17, 7.51, 6.52], "N13": [0.47, 1.92, 6.33], "N14": [1.13, 6.64, 10.46], "N15": [5.77, 1.3, 9.47], "N16": [9.42, 2.08, 1.14], "N17": [5.32, 9.5, 9.59], "N18": [10.58, 5.58, 1.64], "N19": [3.13, 9.51, 5.32], "N20": [6.38, 7.42, 2.72], "N21": [7.07, 0.59, 7.64], "N22": [2.62, 10.17, 10.61], "N23": [6.09, 7.38, 8.45], "N24": [8.04, 8.15, 4.47], "N25": [5.72, 9.97, 3.44], "N26": [0.22, 8.9, 9.09], "N27": [7.38, 8.5, 0.16], "N28": [8.34, 10.9, 10.56], "N29": [8.08, 9.09, 7.98], "N30": [3.73, 8.57, 7.42], "N31": [8.54, 4.3, 10.58], "N32": [3.04, 10.73, 2.77], "N33": [9.77, 10.49, 6.89], "N34": [2.86, 6.34, 1.61], "N35": [1.71, 4.02, 0.22], "N36": [4.87, 0.29, 1.04], "N37": [4.46, 8.61, 1.33], "N38": [9.27, 6.07, 4.09], "N39": [8.59, 10.11, 2.65], "N40": [3.58, 7.42, 9.87], "N41": [3.68, 2.65, 10.72], "N42": [8.71, 1.93, 9.42], "N43": [9.44, 1.37, 3.97], "N44": [8.12, 6.32, 1.61], "O45": [0.46, 10.69, 2.09], "O46": [4.87, 2.58, 7.28], "O47": [5.35, 7.4, 5.78], "O48": [2.03, 2.79, 8.4], "O49": [5.41, 4.29, 3.02], "O50": [7.57, 10.56, 5.29], "O51": [3.0, 5.02, 9.05], "O52": [4.33, 0.14, 7.2], "O53": [5.16, 5.25, 7.16], "O54": [7.67, 3.92, 7.96], "O55": [6.46, 3.69, 5.6], "O56": [5.51, 6.3, 0.45], "O57": [1.63, 7.01, 8.02], "O58": [2.65, 6.65, 5.86], "O59": [9.03, 3.58, 5.77], "O60": [1.61, 8.43, 3.27], "O61": [2.93, 3.52, 2.62], "O62": [3.9, 7.56, 3.81], "O63": [10.26, 3.92, 8.35], "O64": [10.0, 8.79, 0.72], "O65": [9.3, 6.73, 10.06], "Si66": [0.99, 6.46, 6.71], "Si67": [0.83, 3.27, 7.41], "Si68": [1.46, 5.56, 0.87], "Si69": [4.6, 0.22, 2.77], "Si70": [0.49, 0.11, 6.39], "Si71": [4.19, 3.35, 3.59], "Si72": [10.58, 5.25, 3.33], "Si73": [7.97, 6.9, 3.22], "Si74": [5.02, 3.87, 6.34], "Si75": [5.09, 8.48, 2.91], "Si76": [1.33, 10.3, 9.33], "Si77": [4.08, 7.1, 0.64], "Si78": [2.56, 2.9, 1.18], "Si79": [10.09, 2.6, 5.0], "Si80": [8.82, 3.58, 9.04], "Si81": [7.42, 0.81, 9.34], "Si82": [8.55, 9.61, 0.88], "Si83": [2.66, 3.58, 9.68], "Si84": [7.76, 4.31, 6.38], "Si85": [2.15, 9.88, 3.95], "Si86": [10.47, 7.86, 10.28], "Si87": [4.6, 8.18, 8.77], "Si88": [8.03, 3.11, 0.84], "Si89": [3.24, 10.12, 6.94], "Si90": [9.8, 8.94, 7.67], "Si91": [5.43, 1.14, 7.81], "Si92": [4.38, 9.95, 0.17], "Si93": [2.38, 5.04, 5.22], "Si94": [8.05, 10.49, 6.83], "Si95": [1.72, 11.09, 1.07], "Si96": [9.41, 2.57, 2.75], "Si97": [3.81, 7.97, 5.78], "Si98": [6.9, 8.67, 9.28], "Si99": [6.31, 2.99, 2.57], "Si100": [2.34, 6.48, 9.31], "Si101": [8.84, 7.02, 5.48], "Si102": [10.1, 10.91, 3.35], "Si103": [6.14, 6.57, 6.96], "Si104": [2.43, 7.05, 3.11], "Si105": [5.16, 1.74, 0.12], "Si106": [7.42, 9.69, 3.92], "Si107": [9.22, 5.72, 0.52], "Si108": [6.75, 7.16, 1.07], "Si109": [9.57, 1.02, 10.62], "Br110": [1.81, 1.58, 1.53]}}, "gap_in_hse06_ev": 4.62, "gap_in_r2scan_ev": 3.67, "levels": [{"charges": "+1/0", "above_valence_edge_in_hse06_ev": 1.72, "below_conduction_edge_in_hse06_ev": 2.9, "above_valence_edge_in_r2scan_ev": 0.87}, {"charges": "0/−1", "above_valence_edge_in_hse06_ev": 1.53, "below_conduction_edge_in_hse06_ev": 3.09, "above_valence_edge_in_r2scan_ev": 0.91}, {"charges": "+1/−1", "above_valence_edge_in_hse06_ev": 1.62, "below_conduction_edge_in_hse06_ev": 3.0, "above_valence_edge_in_r2scan_ev": 0.89}], "vertical_levels": [{"from_charge": "+1", "to_charge": "0", "above_valence_edge_in_hse06_ev": 4.1, "below_conduction_edge_in_hse06_ev": 0.52}, {"from_charge": "0", "to_charge": "+1", "above_valence_edge_in_hse06_ev": -0.35, "below_conduction_edge_in_hse06_ev": 4.97, "notes_on_hse06": ["Here it lies within the valence band."]}, {"from_charge": "0", "to_charge": "−1", "above_valence_edge_in_hse06_ev": 3.09, "below_conduction_edge_in_hse06_ev": 1.53}], "u_by_charge_in_hse06_ev": {"0": -0.19}, "states_in_hse06": [{"charge": "+1", "unpaired_electrons": 0, "lowest_of_the_charges_tried_at_fermi_levels": "below 1.62 eV", "formation_energy_in_r2scan_ev": 4.59, "correction_included_in_hse06_ev": 0.38, "bonds_of_the_added_Br": "N at 1.89, Si at 2.72 Å", "new_bonds_between_anions": ["N32–Br110 at 1.89 Å"], "shortest_new_or_shortened_unbridged_contacts_between_the_films_cations": ["Si78–Si95 at 2.37 Å"], "unpaired_electrons_tried_in_either_method": [0], "starts": {"HSE06": 1, "r²SCAN": 7}, "largest_force_ev_per_angstrom": 0.024, "relaxed_positions_of_atoms_that_moved_over_0.15_angstrom": {"N7": [5.29, 1.91, 3.32], "N8": [0.43, 0.49, 10.22], "N19": [3.06, 9.37, 5.39], "N32": [3.21, 11.09, 3.32], "N35": [1.65, 3.86, 0.27], "N42": [8.56, 2.02, 9.48], "O45": [0.62, 10.99, 2.05], "O49": [5.28, 4.28, 2.86], "O51": [3.06, 5.0, 9.21], "O60": [1.75, 8.51, 3.13], "O61": [2.88, 3.13, 2.58], "Si69": [4.84, 0.29, 2.84], "Si78": [2.44, 2.56, 1.12], "Si95": [1.61, 11.45, 0.78], "Br110": [2.89, 1.24, 4.8]}}, {"charge": "0", "unpaired_electrons": 1, "carriers": "on or beside the defect", "formation_energy_in_r2scan_ev": 5.47, "bonds_of_the_added_Br": "Si at 2.62 Å", "shortest_new_or_shortened_unbridged_contacts_between_the_films_cations": ["Si78–Si95 at 2.36 Å"], "atoms_with_most_spin": [{"atom": "N32", "spin": 0.58, "from_the_added_atom_angstrom": 2.6, "bonds": "Si at 1.75, Si at 1.76 Å"}, {"atom": "Br110", "spin": 0.34}], "unpaired_electrons_tried_in_either_method": [1], "starts": {"HSE06": 1, "r²SCAN": 18}, "largest_force_ev_per_angstrom": 0.014, "relaxed_positions_of_atoms_that_moved_over_0.15_angstrom": {"N7": [5.26, 1.84, 3.3], "N8": [0.48, 0.48, 10.29], "N13": [0.31, 1.9, 6.39], "N32": [3.15, 10.85, 2.93], "N35": [1.66, 3.84, 0.28], "N41": [3.62, 2.5, 10.69], "O45": [0.54, 10.98, 2.04], "O49": [5.23, 4.22, 2.9], "O51": [3.05, 4.98, 9.21], "O61": [2.85, 3.12, 2.59], "Si69": [4.77, 0.23, 2.8], "Si71": [4.13, 3.18, 3.59], "Si78": [2.44, 2.53, 1.14], "Si95": [1.67, 11.4, 0.87], "Br110": [2.88, 1.36, 4.99]}}, {"charge": "−1", "unpaired_electrons": 0, "carriers": "on or beside the defect", "lowest_of_the_charges_tried_at_fermi_levels": "above 1.62 eV", "formation_energy_in_r2scan_ev": 6.38, "correction_included_in_hse06_ev": 0.12, "bonds_of_the_added_Br": "Si at 2.55 Å", "shortest_new_or_shortened_unbridged_contacts_between_the_films_cations": ["Si78–Si95 at 2.37 Å"], "unpaired_electrons_tried_in_either_method": [0, 2], "starts": {"HSE06": 1, "r²SCAN": 27}, "largest_force_ev_per_angstrom": 0.017, "relaxed_positions_of_atoms_that_moved_over_0.15_angstrom": {"N10": [3.81, 4.16, 5.11], "N13": [0.23, 1.9, 6.44], "N35": [1.64, 3.81, 0.29], "N41": [3.61, 2.47, 10.69], "O45": [0.49, 10.95, 2.08], "O49": [5.19, 4.16, 2.94], "O51": [3.02, 4.95, 9.22], "O52": [4.43, 0.05, 7.29], "O61": [2.81, 3.13, 2.61], "Si68": [1.48, 5.4, 0.91], "Si71": [4.07, 3.12, 3.65], "Si78": [2.43, 2.49, 1.16], "Si95": [1.85, 11.27, 1.1], "Br110": [2.85, 1.52, 5.21]}}]}